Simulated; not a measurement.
{"formula": "LaScZn2Al2", "space_group": "P-3m1", "property": "Bader charges", "method": {"name": "r²SCAN, with Bader's analysis of the density", "program": "our DFT code", "known_error": "In our tests on over 100 crystals, our DFT code's and VASP's mean charges of an element differed by 0.01 e in the median, and by about 0.3 e at most, in perchlorates, where our DFT code's match a calculation with all the electrons."}, "notes": ["A Bader charge is not an oxidation state: in a salt it's usually smaller, and in an alloy it also counts how the atoms share the space.", "Our own script averages the atoms' charges, and gives any maximum of the density on a bond between two like atoms of a non-metal or metalloid to those atoms.", "Electrons between the atoms, as in an electride, count as an atom's unless the density has a maximum there."], "caution": "The crystal's structure or ground state is in some doubt; see the notes after the results.", "structure": {"cell": {"a": 4.418, "c": 7.394}, "sites": [["La", "1a", 0, 0, 0], ["Sc", "1b", 0, 0, 0.5], ["Zn", "2d", "1/3", "2/3", 0.3056], ["Al", "2d", "1/3", "2/3", 0.7067]], "relaxed_in": "r²SCAN", "starting_structure": "a calculated one from the Alexandria database"}, "values": {"mean_charges_e": {"La": 1.34, "Sc": 1.44, "Zn": -1.5, "Al": 0.11}, "mean_basin_volumes_Å3": {"La": 25.3, "Sc": 12.0, "Zn": 24.8, "Al": 19.0}}, "ground_state": {"method": "r²SCAN", "program": "our DFT code", "energy_above_hull_meV_per_atom": 0, "magnetic_order": "ferromagnetic", "kind_of_order_is_decided_in_this_method": false}, "notes_on_the_results": {"notes": ["The remaining notes are on the crystal's structure and ground state.", "DFT often gives a metal weak moments that the real one lacks, so this one's may not be real."]}, "run_times": {"this_property": ["Our DFT code, r²SCAN single point with Bader charges (6 atoms, 847 k-points, spin-polarised): 54 s on 4 vCPUs (AMD EPYC)."]}}